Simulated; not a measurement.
{"formula": "LiO2", "space_group": "Pbca", "property": "refractive index and optical absorption", "method": {"name": "r²SCAN by independent particles, moved to HSE06's gap, without excitons, local fields, phonons or spin–orbit coupling", "program": "dft", "known_error": "In our tests on 54 crystals with direct gaps over 1.2 eV, it missed the refractive index measured below the gap by 3% on average, while Abbe numbers were about a quarter too high, and absorption near the edge was often only half the measured."}, "notes": ["The onsets share the error of HSE06's gap. In our tests on 150 semiconductors to which it gave 1 to 4 eV, HSE06 missed the measured gap by 0.3 eV on average, and was up to about 1 eV too narrow in ionic ones."], "caution": "Some of these results are doubtful; see the notes after them.", "structure": {"cell": {"a": 5.138, "b": 5.957, "c": 7.368}, "sites": [["Li", "8c", 0.0873, 0.2008, 0.12], ["O", "8c", 0.0888, -0.0059, 0.3374], ["O", "8c", 0.242, 0.0402, 0.4774]], "relaxed_in": "r²SCAN", "starting_structure": "a guess, made by putting other elements into another crystal's structure, and relaxing or resizing it with learned potentials"}, "values": {"refractive_index_at_long_wavelengths": 2.08, "electronic_permittivity": 4.51, "refractive_index_at_589_nm": 2.57, "refractive_index_at_589_nm_by_polarisation": {"along a": 3.52, "along b": 1.62, "along c": 2.57}, "birefringence_at_long_wavelengths": 1.016, "birefringence_at_589_nm": 1.897, "abbe_number": null, "onset_of_direct_absorption_at_1_per_μm_eV": 1.98, "onset_above_band_gap_eV": 0.14, "onset_of_direct_absorption_at_10_per_μm_eV": 2.27, "direct_absorption_at_589_nm_per_μm": 4.6, "efficiency_of_an_ideal_solar_cell_0.5_μm_thick_by_direct_absorption_percent": 21.7}, "ground_state": {"method": "r²SCAN", "program": "dft", "energy_above_hull_meV_per_atom": 97, "magnetic_order": "none"}, "notes_on_the_results": {"notes": ["Every transition is moved up by 1.32 eV, which makes the least direct gap 1.84 eV, as in HSE06. That is also its band gap.", "The transition across r²SCAN's least direct gap, at Γ, is forbidden or nearly so: its Kane energy 2|p|²/m is under 0.01 eV. The first transition at that point whose mean Kane energy is 1 eV or more lies 1.29 eV higher.", "Some polarisation reaches 1 per μm at 1.97 eV, and at 2.20 eV all of them do, a spread of 0.23 eV. By axis, it is first reached at 1.97 eV along a, 2.20 eV along b and 2.13 eV along c.", "Up to 9 eV, the mean ε₂, smoothed by 0.1 eV, has peaks of 3.9 at 2.4 eV, 8.5 at 4.2 eV, 4.6 at 6.3 eV and 0.40 at 8.6 eV.", "Light of 589 nm lies above the direct gap, so the index there is the real part of a complex one, which we haven't tested and which can change fast with the wavelength. The mean index doesn't rise from 656 nm to 486, where it is 2.42 and 2.09, so it has no Abbe number.", "The mean indices, the absorption, its onsets and the efficiency are from n and k averaged over the three principal polarisations, whose permittivities are the eigenvalues of the complex tensor. The electronic permittivity is the mean of those eigenvalues in the static limit, and so needn't be the mean index squared. At 589 nm the three polarisations have indices of 1.62, 2.57 and 3.52, and coefficients 4πk/λ of 0.56, 0.91 and 12 per μm. Where the polarisations differ much, a real film or powder can be far from their mean, depending on its grains' size and orientation.", "Sunlight (AM1.5G) offers 18.6 mA/cm² above the band gap of 1.84 eV, of which a film 500 nm thick on a mirror, with no reflection at its front, absorbs 15.4. With only the radiative loss of a perfect absorber with that gap, a film's efficiency would be 21.7%. That is as uncertain as the absorption near the edge.", "At photon energies where a polarisation has a negative ε₁ and an ε₂ under 0.05, it reflects light and hardly absorbs it, so its k counts as zero in the absorption, the onsets and the efficiency.", "The shift exceeds the gap that it corrects, so the strength of the absorption near the edge is uncertain. Local fields, which are strong in a molecule or a molecular ion, would lower the index most along its bonds, and can halve the birefringence.", "The remaining notes are on the crystal's structure and ground state.", "Another structure of this formula, one from the Materials Project in space group Pnnm, lies 56 meV per atom below the crystal.", "At its size, the gap in r²SCAN is typically 20 to 40% too narrow, by our tests, and can be under half the real one."]}, "run_times": {"this_property": ["HSE06 single point with band energies (24 atoms, 90 k-points, bands at 6 k-points): 27 s on 16 vCPUs (AMD EPYC).", "r²SCAN single point with independent-particle optics (24 atoms, 144 k-points, 72-point k-mesh for the optics, 117 bands, k·p interpolation between the k-points): 44 s on 4 vCPUs (AMD EPYC).", "r²SCAN single point with independent-particle optics (24 atoms, 144 k-points, 1 k-point for the optics, 29 empty bands): 20 s on 4 vCPUs (AMD EPYC).", "Together these used 11 vCPU-minutes."]}}